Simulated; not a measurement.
{"formula": "Tl2WCl8", "space_group": "C2/m", "property": "spin–orbit splittings at the band edges", "method": {"name": "r²SCAN with spin–orbit coupling", "program": "dft", "known_error": "In our tests on 11 semiconductors with no atom heavier than tellurium, r²SCAN's split-off energies were typically 5% under the measured ones (in Carrier and Wei, arXiv:cond-mat/0403409), while its gaps are usually too narrow, and its spin splittings have had only one test against measurement (Sakano et al., arXiv:1205.3005)."}, "notes": ["The bands, and so the gap, were made self-consistent with spin–orbit coupling, with no atom moved.", "The crystal has an inversion, which with time reversal keeps every level twofold, so no band's spins are split.", "Coordinates of k are in the reciprocal axes of the conventional cell.", "The remaining notes are on the crystal's structure and ground state.", "The ground state's two gaps alone don't show whether spin–orbit coupling has inverted the bands."], "caution": "Some of these results are doubtful; see the notes after them.", "values": {"r²SCAN_gap_without_the_coupling_eV": 0.1, "r²SCAN_gap_with_the_coupling_eV": 0.06, "valence_top_at": "zone-boundary point k = (0, 0, 0.5)", "conduction_bottom_at": "zone-boundary point k = (0.5, 0.5, −0.5)", "valence_spin_splitting_meV": 0, "valence_spin_splitting_coefficient_α_eV_Å": 0, "conduction_spin_splitting_meV": 0, "conduction_spin_splitting_coefficient_α_eV_Å": 0}, "structure": {"cell": {"a": 11.86, "b": 9.603, "c": 6.004, "beta": 99.8}, "sites": [["Tl", "4i", 0.3672, 0, 0.2028], ["W", "2a", 0, 0, 0], ["Cl", "4i", 0.1114, 0, 0.3506], ["Cl", "4i", 0.3917, 0, 0.7139], ["Cl", "8j", 0.1176, 0.1674, 0.8868]], "relaxed_in": "r²SCAN+rVV10", "starting_structure": "a calculated one from the Alexandria database"}, "ground_state": {"method": "r²SCAN+rVV10", "program": "dft", "energy_above_hull_meV_per_atom": 93, "magnetic_order": "none"}, "notes_on_the_results": {"notes": ["In so narrow a gap the coupling may have inverted the bands, which this calculation doesn't check.", "Without the coupling, the conduction edge at the zone-boundary point k = (0, 0, 0.5) has three levels within 399 meV. With it, the second pair of levels there lies 222 meV higher than the first, and the third 603 meV higher. The closest fit to one threefold level has a split-off energy of 392 meV, with the reverse of the coupling's sign in p orbitals. That doesn't count as a value, since levels so far apart may be unrelated, and fit by chance.", "Without the coupling, the valence edge isn't a threefold level that lies clear of the other bands, so it gets no split-off energy.", "The remaining notes are on the crystal's structure and ground state.", "In r²SCAN+rVV10, a gap as narrow as this crystal's is often half the real one, or less."]}, "run_times": {"this_property": ["r²SCAN single point, 2 runs (11 atoms): 5 s (30 k-points) and 9 s (135 k-points) on 4 vCPUs (AMD EPYC).", "r²SCAN single point with band energies (11 atoms, 64 k-points, bands at 116 k-points): 5 s on 16 vCPUs (AMD EPYC).", "r²SCAN single point with band energies (11 atoms, 64 k-points, bands at 19 k-points): 7 s on 4 vCPUs (AMD EPYC).", "r²SCAN+SOC single point with band energies (11 atoms, 48 k-points, with a search for the band edges over many further k-points): 6 s on 16 vCPUs (AMD EPYC).", "Together these used 4.3 vCPU-minutes."]}}